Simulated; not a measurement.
{"formula": "FrMnAs", "space_group": "P4/nmm", "property": "magnetic ordering temperature, exchange couplings and magnons", "method": {"name": "r²SCAN linear response, with a classical Monte Carlo", "program": "The DFT code and UppASD 6.0.2"}, "notes": ["The spins are turned slightly, with all the electrons free to relax, and the energy is mapped on E = −Σ J e·e over pairs of unit vectors, so a positive J favours parallel spins.", "The magnons are from linear spin-wave theory without anisotropy.", "The Curie–Weiss temperature is much rougher than an ordering temperature, and can have the wrong sign where couplings compete.", "A coupling's neighbours are the number of such pairs that an atom of its first site has, on average.", "With the same couplings, quantum spins S would have mean-field and Curie–Weiss temperatures (S + 1)/S times as large as these classical ones.", "The values leave out spin–orbit coupling.", "The remaining notes are on the crystal's structure and ground state.", "Nearly all the compounds of Fr from which the hull is built are copies of like elements' compounds, so a missing competing phase is likelier than usual.", "Without a U, the gap in r²SCAN+rVV10 of a compound with moments on an open d shell can be several times too narrow.", "r²SCAN+rVV10 can choose the wrong magnetic order, or give one to a crystal that really has none."], "caution": "Some of these results are doubtful; see the notes after them.", "values": {"neel_temperature_K": 319, "mean_field_temperature_K": 912, "curie_weiss_temperature_K": -1680, "model_keeps_the_order": true, "magnon_bandwidth_meV": 102, "fastest_magnon_speed_km_per_s": 31, "slowest_magnon_speed_km_per_s": 9.1, "mean_spins_with_what_they_induce_μB": {"Mn": 4.66}, "chief_couplings": [{"pair": "Mn–Mn", "distance_Å": 3.1, "neighbours": 4, "spins": "opposed", "J_meV": -83.1}, {"pair": "Mn–Mn", "distance_Å": 4.38, "neighbours": 4, "spins": "parallel", "J_meV": -24.5}, {"pair": "Mn–Mn", "distance_Å": 6.2, "neighbours": 4, "spins": "parallel", "J_meV": 0.38}, {"pair": "Mn–Mn", "distance_Å": 9.3, "neighbours": 2, "spins": "opposed", "J_meV": -0.42}, {"pair": "Mn–Mn", "distance_Å": 9.3, "neighbours": 4, "spins": "opposed", "J_meV": -0.31}]}, "structure": {"origin_choice": 2, "cell": {"a": 4.384, "c": 9.297}, "sites": [["Fr", "2c", 0.25, 0.25, 0.3459], ["Mn", "2a", 0.75, 0.25, 0], ["As", "2c", 0.25, 0.25, 0.8506]], "relaxed_in": "r²SCAN+rVV10", "starting_structure": "a guess, made by putting other elements into another crystal's structure, with its cell estimated from like compounds, by learned potentials and a fit to DFT's volumes"}, "ground_state": {"method": "r²SCAN+rVV10", "program": "dft", "energy_above_hull_meV_per_atom": 0, "magnetic_order": "antiferromagnetic"}, "notes_on_the_results": {"notes": ["In this calculation it is an insulator.", "All of one atom's couplings add up to: Mn +236 meV. In such a sum each counts as positive where it favours this order. The model fades them out between 7 and 14 Å, and each sum is of the faded ones, though the chief couplings are given whole. In the model, parallel spins lie 334 meV per spin above this order, with the structure held.", "In the model this order is stable against every small turn, so no spiral, canting or other order lies lower.", "In one direction its order has next to no stiffness, since its layers or chains are hardly coupled or since couplings cancel, and a lone layer or chain of such spins never quite orders. So the Monte Carlo's figure is only an estimate: the temperature at which the order spreads across the finite sample that was simulated, or across one of its layers. Whether and where the real crystal orders would depend on its anisotropy and on quantum fluctuations, which are left out.", "The response is on a k-mesh of 98 points, with a smearing of 0.05 eV.", "For Cr, Mn, Fe and Ni, r²SCAN's couplings are usually too strong (judging by Alaei et al., arXiv:2504.15764). Classical spins order too low, which partly hides that in the temperature."]}, "run_times": {"this_property": ["r²SCAN single point (12 atoms, 36 k-points, spin-polarised, light settings): 41 s on 4 vCPUs (Intel Xeon).", "r²SCAN single point with exchange couplings (12 atoms, 98 k-points, spin-polarised): 1.9 min on 16 vCPUs (Intel Xeon).", "UppASD, classical Heisenberg Monte Carlo temperature scan with the model's ground state and spin waves (4 spins and 284 couplings per cell, supercells of some thousands of spins): 3.7 min on 2 vCPUs (AMD EPYC).", "Together these used 41 vCPU-minutes."]}}